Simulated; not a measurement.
{"formula": "CaAg2V4O12", "space_group": "P4/nbm", "property": "dielectric response", "method": {"name": "r²SCAN perturbation theory, at 0 K", "program": "dft", "known_error": "In our tests against measurements, in r²SCAN, electronic permittivities under 5, in transition metals' compounds, were typically 10% off (4 crystals), and static ones under 20 were 4% off (85, mostly measured at room temperature)."}, "notes": ["The indices and the reflectance, at normal incidence, hold well below the gap and above the vibrations, and the polarisability is by Clausius and Mossotti's relation. A single permittivity is a mean over directions, and the single index and the reflectance follow from the mean electronic permittivity. The principal indices are listed lowest first, and the birefringence is their spread.", "Tensors have x along a and y in the plane of a and b, and a Born tensor is that of the atom at its site's listed position, with a row for each direction of the field. An element's sites are numbered in the structure's order.", "The listed frequencies are harmonic, at Γ and transverse, with each degenerate set given once. Stability away from Γ wasn't calculated.", "The remaining notes are on the crystal's structure and ground state.", "r²SCAN puts Cu's and Ag's filled d levels too high, so such a compound's gap is typically 0.8 to 1.5 eV too narrow, and can close."], "values": {"static_permittivity": 9.43, "electronic_permittivity": 4.73, "ionic_permittivity": 4.7, "refractive_index": 2.17, "principal_refractive_indices": [2.172, 2.172, 2.178], "birefringence": 0.005, "reflectance_below_the_gap": 0.137, "electronic_polarisability_Å3_per_formula_unit": 35.1, "static_permittivity_tensor": [[9.81, 0, 0], [0, 9.81, 0], [0, 0, 8.67]], "electronic_permittivity_tensor": [[4.72, 0, 0], [0, 4.72, 0], [0, 0, 4.74]], "born_charges_e": [{"site": "Ag", "mean": 1.25, "tensor": [[1.19, -0.12, -0.06], [-0.12, 1.19, 0.06], [-0.05, 0.05, 1.39]]}, {"site": "Ca", "mean": 3.16, "tensor": [[3.11, 0, 0], [0, 3.11, 0], [0, 0, 3.26]]}, {"site": "V", "mean": 4.03, "tensor": [[4.24, 0, 0], [0, 4.76, 0.11], [0, -0.54, 3.1]]}, {"site": "O1", "mean": -2.05, "tensor": [[-2.75, -1.92, -0.27], [-1.92, -2.75, 0.27], [-0.17, 0.17, -0.63]]}, {"site": "O2", "mean": -1.7, "tensor": [[-1.61, 0.46, 0.94], [0.79, -1.51, -0.88], [1.08, -0.59, -1.99]]}], "infrared_active_frequencies_cm-1": [54, 63, 79, 98, 103, 128, 129, 172, 186, 200, 216, 235, 244, 256, 298, 328, 356, 368, 552, 590, 763, 888, 893, 918], "permittivity_that_each_adds": [0.07, 0.06, 0.32, 0.07, 0.17, 0.0, 0.11, 0.0, 0.85, 0.64, 0.11, 0.0, 0.4, 0.0, 0.0, 0.25, 0.04, 0.12, 0.11, 0.02, 1.0, 0.1, 0.25, 0.01], "other_optical_frequencies_cm-1": [41, 68, 69, 85, 100, 100, 101, 104, 117, 119, 120, 130, 132, 165, 174, 174, 191, 196, 196, 198, 225, 243, 243, 246, 266, 266, 267, 270, 276, 288, 301, 323, 338, 339, 353, 354, 361, 363, 368, 375, 389, 513, 521, 552, 605, 655, 657, 771, 772, 864, 871, 882, 895, 899, 903, 925, 927, 935, 941], "highest_polar_longitudinal_frequency_cm-1": 963}, "structure": {"origin_choice": 2, "cell": {"a": 10.337, "c": 4.972}, "sites": [["Ag", "4e", 0, 0, 0], ["Ca", "2a", 0.25, 0.25, 0], ["V", "8l", 0.5267, 0.25, 0.5], ["O", "8m", 0.1299, 0.8701, 0.353], ["O", "16n", 0.0606, 0.1815, 0.2596]], "relaxed_in": "r²SCAN", "starting_structure": "a calculated one from the Materials Project"}, "ground_state": {"method": "r²SCAN", "program": "dft", "energy_above_hull_meV_per_atom": 0, "magnetic_order": "none"}, "notes_on_the_results": {"notes": ["Of the 4.70 that the ions add to the mean permittivity, 1.00 comes from the vibration at 763 cm⁻¹ (kinetic energy 79% O and 21% V), 0.85 from that at 186 cm⁻¹ (76% Ca and 15% O) and 0.64 from that at 200 cm⁻¹ (62% Ca, 23% O and 11% V). The lowest vibration that adds 0.1 or more is at 79 cm⁻¹ (62% Ag, 21% O and 15% V), and adds 0.32. The polar vibrations' mean frequency, weighted by what each adds and taken over inverse squares, is 175 cm⁻¹. That leaves out those under 63 cm⁻¹, which together add only 0.07.", "The lowest optical vibration's kinetic energy is 65% O and 28% V, and the highest one's 79% O and 21% V.", "The structure's symmetry forbids piezoelectricity."]}, "run_times": {"this_property": ["r²SCAN DFPT Γ-point phonons, permittivity and Born charges with their ground state (38 atoms, 32 k-points, further k-points of its own for the field's response): 2.5 min on 16 vCPUs (AMD EPYC)."]}}